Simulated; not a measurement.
{"formula": "Mn7PtN2", "space_group": "P4/mmm", "property": "Bader charges", "method": {"name": "r²SCAN, with Bader's analysis of the density", "program": "our DFT code", "known_error": "In our tests on over 100 crystals, our DFT code's and VASP's mean charges of an element differed by 0.01 e in the median, and by about 0.3 e at most, in perchlorates, where our DFT code's match a calculation with all the electrons."}, "notes": ["Sites are numbered by element in the order of the structure's list, and are given only where an element's atoms differ by 0.05 e or more.", "A Bader charge is not an oxidation state: in a salt it's usually smaller, and in an alloy it also counts how the atoms share the space.", "Our own script averages the atoms' charges, and gives any maximum of the density on a bond between two like atoms of a non-metal or metalloid to those atoms.", "Electrons between the atoms, as in an electride, count as an atom's unless the density has a maximum there.", "The values leave out spin–orbit coupling.", "The remaining notes are on the crystal's structure and ground state.", "r²SCAN can give a metal moments that are too large, or that the real one lacks, and can choose the wrong order.", "r²SCAN's large moments on Mn made several metals' volumes over 5% too large in our tests."], "caution": "The crystal's structure or ground state is in some doubt; see the notes after the results.", "structure": {"cell": {"a": 4.002, "c": 7.886}, "sites": [["Mn", "1a", 0, 0, 0], ["Mn", "1b", 0, 0, 0.5], ["Mn", "1c", 0.5, 0.5, 0], ["Mn", "4i", 0, 0.5, 0.2568], ["Pt", "1d", 0.5, 0.5, 0.5], ["N", "2g", 0, 0, 0.2505]], "relaxed_in": "r²SCAN", "starting_structure": "a calculated one, made by putting other elements into a structure from the Materials Project or the Crystallography Open Database and relaxing it with the learned potential PET-OMat"}, "values": {"mean_charges_e": {"Mn": 0.69, "Pt": -1.55, "N": -1.65}, "charges_of_unlike_sites_e": {"Mn1": 0.58, "Mn2": 1.0, "Mn3": -0.01, "Mn4": 0.82}, "mean_basin_volumes_Å3": {"Mn": 12.0, "Pt": 22.9, "N": 9.7}}, "ground_state": {"method": "r²SCAN", "program": "our DFT code", "energy_above_hull_meV_per_atom": 8, "magnetic_order": "antiferromagnetic", "kind_of_order_is_decided_in_this_method": false}, "notes_on_the_results": {"notes": ["The remaining notes are on the crystal's structure and ground state.", "The magnetic order is undecided, since the lowest states are too close to rank with confidence.", "In its magnetic order, a distortion shifts atoms by up to 0.03 Å, which is averaged out in the structure that is given."]}, "run_times": {"this_property": ["Our DFT code, r²SCAN single point with Bader charges (20 atoms, 324 k-points, spin-polarised): 48 s on 16 vCPUs (AMD EPYC)."]}}